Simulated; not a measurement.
{"formula": "Ga2GeTe", "space_group": "I-42d", "property": "surface energy and band edges", "of": {"face": "(1 0 1)", "termination": "half a plane of Ga, with Te at 0.66 Å beneath it as cut"}, "method": {"name": "r²SCAN+rVV10 on a slab, with HSE06 for the band edges that are marked so", "program": "dft", "known_error": "In our tests on ten faces, ionisation energies were on average 0.4 eV off in HSE06 and 0.8 in r²SCAN, and up to 1.1 and 1.7 too low (MgO), and seven faces' affinities 0.3 and 0.4 eV off on average, and up to 0.9 and 1.2; the surface energy is untested."}, "notes": ["The band edges are the crystal's own, and leave out the face's states in the gap.", "The cut leaves half of one plane on each side, and a face that ends in a whole plane can have very different values.", "The cut breaks 7.6 Ga–Te (2.73 Å) and 2.5 Ga–Ge (2.43 Å) bonds per nm², for the two new faces together.", "The slab is bare and stoichiometric. A learned potential (PET-OMat) chose its cut and starting positions, from which r²SCAN+rVV10 relaxed it, with its middle held. A reconstruction may have been missed.", "The remaining notes are on the crystal's structure and ground state.", "Without spin–orbit coupling, a narrow gap in r²SCAN+rVV10 of a compound of Sb, Te, Hg or Tl can be too wide as well as too narrow.", "With spin–orbit coupling a gap in r²SCAN+rVV10 is usually too narrow, so it needn't be nearer the real one than the gap without."], "caution": "Some of these results are doubtful; see the notes after them.", "values": {"surface_energy_J_per_m2": 0.82, "ionisation_energy_eV": 4.72, "electron_affinity_eV": 3.95, "ionisation_energy_hse06_eV": 4.83, "electron_affinity_hse06_eV": 3.7, "gap_at_face_eV": 0.62, "empty_surface_states_below_conduction_bottom_eV": 0.16, "tensile_surface_stress_averaged_over_directions_N_per_m": 1.9, "outer_atoms_move_out_from_slab_middle_A": {"Ga": -0.77}}, "structure": {"cell": {"a": 5.934, "c": 11.879}, "sites": [["Ga", "8d", 0.2056, 0.25, 0.125], ["Ge", "4a", 0, 0, 0], ["Te", "4b", 0, 0, 0.5]], "relaxed_in": "r²SCAN+rVV10", "starting_structure": "a calculated one from the Alexandria database", "slab": {"atoms": 64, "thickness_A": 21.2, "surface_cell": {"a": 5.93, "b": 13.28, "gamma": 90.0}}}, "ground_state": {"method": "r²SCAN+rVV10", "program": "dft", "energy_above_hull_meV_per_atom": 0, "magnetic_order": "none"}, "notes_on_the_results": {"notes": ["Relaxing forms new Ga–Ga bonds of 2.70 Å.", "It moves Ga atoms by up to 1.6 Å, so the values are of a face that has rearranged, and may no longer end as it was cut.", "The values leave out spin–orbit coupling, which takes the crystal's gap from 0.78 to 0.61 eV, and can move both band edges.", "Another cut of this face gives 0.87 J/m², as the mean of its two sides.", "Another cut of this face, which the learned potential puts about as low or lower, wasn't calculated to the end or failed a check."]}, "run_times": {"this_property": ["The learned potential PET-OMat, first guess at the structure, which DFT may not use (8 atoms): 7 s on 4 vCPUs (AMD EPYC).", "The learned potential PET-OMat, screening and relaxations of candidate slabs, 3 runs (at most 128 atoms): from 66 s (1 face) to 3.3 min (13 faces) on 16 vCPUs, summing to 6.4 min.", "r²SCAN+rVV10 relaxation in a fixed cell (24 atoms, 16 k-points, cell with vacuum, 5 steps): 3.3 min on 4 vCPUs (Intel Xeon Platinum 8259CL).", "r²SCAN+rVV10 relaxation in a fixed cell, 8 runs (cell with vacuum): from 39 s (24 atoms, 16 k-points, 4 steps) to 4.3 min (64 atoms, 20 k-points, 6 steps) on 16 vCPUs (AMD EPYC), summing to 15 min.", "r²SCAN+rVV10 single point, 8 runs: from 12 s (8 atoms, 144 k-points) to 2.9 min (8 atoms, 1,040 k-points) on 4 vCPUs, summing to 6.7 min.", "r²SCAN+rVV10 single point, 19 runs: from 15 s (16 atoms, 96 k-points) to 7.7 min (64 atoms, 40 k-points, cell with vacuum) on 16 vCPUs, summing to 31 min.", "r²SCAN+rVV10 single point with band energies, 3 runs (cell with vacuum): from 59 s (32 atoms, 25 k-points, bands at 28 k-points) to 2.7 min (64 atoms, 15 k-points, bands at 18 k-points) on 16 vCPUs (AMD EPYC), summing to 5.2 min.", "r²SCAN+rVV10 single point with band energies, 2 runs (8 atoms, bands at 1 k-point): 9 s (75 k-points) and 11 s (5×5×5 k-mesh) on 4 vCPUs (AMD EPYC).", "HSE06 single point with band energies (8 atoms, 75 k-points, bands at 3 k-points): 60 s on 16 vCPUs (Intel Xeon).", "HSE06 single point, 2 runs (24 atoms, 9 k-points, cell with vacuum): 6.3 min each on 16 vCPUs (AMD EPYC).", "HSE06 single point, 2 runs (48 atoms, 6 k-points, cell with vacuum): 36 to 42 min each on 32 vCPUs (AMD EPYC).", "Together these used 61 vCPU-hours.", "These runs were for 6 cuts of its faces together."]}}